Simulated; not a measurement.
{"formula": "Ca4GeN4", "space_group": "P2_1/c", "property": "point defect", "of": {"defect": "interstitial H"}, "method": {"name": "HSE06 supercell at one k-point, with the atoms held where r²SCAN left them after a search in PBEsol, and corrected for its size", "program": "VASP 6.6.1, with our DFT code for the band gap and the permittivities, and pydefect 0.10.1 for the correction", "known_error": "Hydrogen's levels were 0.09 eV from measured ones on average in eight semiconductors."}, "notes": ["Charges from +1 to −1 were calculated, in a supercell of 72 atoms whose images lie 11.0 Å apart. There, at one mean-value k-point, away from Γ, VASP relaxed eleven defect structures with PBEsol, and then, with r²SCAN, the best at each charge that the defect held. A relaxation stops, often at its first step in the second functional, once it is predicted to gain under 4 meV more in the first or 8 meV in the second, and that gain is counted. One that runs out of steps may have up to 50 meV left. The size correction (after Kumagai and Oba) uses a static permittivity of 13.9 to 17.0 by axis.", "Only its likeliest places were calculated, so a lower one may have been missed. Only the nearest neighbours are listed, so longer bonds may be left out.", "The remaining notes are on the crystal's structure and ground state.", "The gap in r²SCAN is typically 20 to 30% too narrow, by our tests."], "caution": "Some of these results are doubtful; see the notes after them.", "structure": {"cell": {"a": 9.232, "b": 6.027, "c": 11.107, "beta": 116.35}, "sites": [["Ca", "4e", 0.0476, 0.0766, 0.3793], ["Ca", "4e", 0.155, 0.0837, 0.1547], ["Ca", "4e", 0.3533, 0.656, 0.2303], ["Ca", "4e", 0.4222, 0.2443, 0.4557], ["Ge", "4e", 0.2304, 0.6405, 0.4473], ["N", "4e", 0.0884, 0.7466, 0.5144], ["N", "4e", 0.1643, 0.0846, 0.8135], ["N", "4e", 0.3024, 0.612, 0.8839], ["N", "4e", 0.4036, 0.5188, 0.6096]], "relaxed_in": "r²SCAN", "starting_structure": "a measured one from the Crystallography Open Database"}, "values": {"host_band_gap_eV": 2.46, "stable_charges": [1, -1], "transition_levels": [{"charges": "+1/-1", "above_valence_band_eV": 1.77, "below_conduction_band_eV": 0.69}]}, "ground_state": {"method": "r²SCAN", "program": "our DFT code", "energy_above_hull_meV_per_atom": 0, "magnetic_order": "none"}, "notes_on_the_results": {"notes": ["VASP then ran HSE06 on three of the defect's structures and on the perfect cell, with the atoms held. Those are the states that were stable in r²SCAN or might become so, and the hybrid hasn't tested any other charge. The valence-band top is the perfect cell's highest level, moved by r²SCAN's step from its k-point to the true top, and the gap of 2.5 eV is HSE06's by our DFT code.", "As the Fermi level rises through the gap, the defect's charge goes from +1 to −1. (+1/−1) lies 1.77 eV above the valence-band top and 0.69 eV below the conduction-band bottom. It takes more than one electron at once (negative U), and there the charge 0 lies 0.46 eV higher.", "Counting from the valence-band top, the study from r²SCAN's energies, in the same gap, has (+1/−1) at 1.67 eV.", "At a charge of +1, it has 1 N at 1.03 Å. At a charge of −1, it has 4 Ca at 2.17 to 2.36 Å.", "HSE06 often makes so wide a gap too narrow, by a few tenths of an eV or, in the widest, by over 2 eV, so levels may lie further from one edge or both than is given, and one just inside the true gap may be missed."]}, "run_times": {"this_property": ["Our DFT code, r²SCAN single point (36 atoms, 16 k-points): 25 s on 4 vCPUs (Intel Xeon 6975P-C).", "Our DFT code, HSE06 single point (36 atoms, 16 k-points): 2.5 min on 32 vCPUs (Intel Xeon).", "Our DFT code, r²SCAN single point with band energies (36 atoms, 50 k-points, bands at 4 k-points): 47 s on 4 vCPUs (Intel Xeon 6975P-C).", "Our DFT code, r²SCAN DFPT Γ-point phonons, permittivity and Born charges with their ground state (36 atoms, 36 k-points, further k-points of its own for the field's response): 10 s on one H100 GPU.", "pydefect, finite-size charge corrections, 13 runs: 2 to 4 s each on 4 vCPUs (AMD EPYC), summing to 34 s.", "Its runs, timed or not, include those on the perfect crystal, and the semilocal search for the defect's structures."]}}